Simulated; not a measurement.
{"formula": "Y2Mg2Ni15", "space_group": "R-3m", "property": "relaxed structure and formation energy", "method": {"name": "r²SCAN", "program": "dft", "known_error": "On magnetic metals in our tests, it missed measured formation enthalpies by 0.08 eV per atom and volumes by 2% on average. Its competing phases and elements may have used any of our builds. Put on one zero, their energies agreed within 0.13 meV per atom in nine of ten, but about one magnetic run in fifty ended in another state."}, "notes": ["A learned potential took the relaxation's first steps, and DFT finished it. No distortion of lower symmetry was looked for, except any that an order of spins or orbitals brings, so the crystal may be unstable against one.", "The hull is built from a list of measured and predicted phases of these elements, in the same method. Most of those were relaxed by a learned potential and then loosely by DFT, which in a few left the potential's cell as it was.", "In our tests the cohesive energies of 22 transition metals missed by 0.4 eV per atom on average, and a compound carries its elements' errors in proportion.", "The states at the Fermi level are averaged over about 0.1 eV.", "A label such as Ni1 counts that element's sites, in the structure's order.", "The formation energy is relative to hcp Y (ferromagnetic in r²SCAN, unlike the real metal; the moments lower that metal by about 40 meV per Y atom), hcp Mg and ferromagnetic fcc Ni.", "Our list of phases has no other structure of this formula, so none was compared."], "caution": "Some of these results are doubtful; see the notes after them.", "values": {"formation_energy_eV_per_atom": -0.188, "energy_above_hull_meV_per_atom": 50, "cohesive_energy_eV_per_atom": 4.48, "band_gap_eV": 0.0, "states_at_fermi_level_per_eV_per_atom": 0.83, "unenhanced_sommerfeld_coefficient_mJ_per_K2_per_mol_of_atoms": 1.95, "density_g_per_cm3": 7.58, "volume_Å3_per_atom": 12.77, "magnetic_order": "ferromagnetic", "kind_of_order_is_decided_in_this_method": true, "net_moment_μB_per_formula_unit": 5.52, "dimensions_of_bonding": 3, "is_polar": false, "nearest_neighbours_Å": {"Ni–Ni": 2.39, "Mg–Mg": 2.51, "Y–Ni": 2.91}, "neighbours": {"Y": "18 Ni at 2.91 to 3.29 Å, 1 Mg at 3.02 Å and 1 Y at 3.62 Å", "Mg": "1 Mg at 2.51 Å, 12 Ni (3 at 2.52, 3 at 2.58 and 6 at 2.81 Å) and 1 Y at 3.02 Å", "Ni1": "8 Ni (4 at 2.40 and 4 at 2.41 Å), 2 Mg at 2.52 Å and 2 Y at 3.29 Å [icosahedron]", "Ni2": "8 Ni (2 at 2.40, 2 at 2.50 and 4 at 2.51 Å), 2 Mg at 2.81 Å and 2 Y at 2.91 Å", "Ni3": "8 Ni at 2.39 to 2.51 Å, 1 Mg at 2.58 Å and 3 Y (1 at 2.92, 1 at 3.07 and 1 at 3.22 Å) [distorted icosahedron]"}, "lowest_mixture_of_other_formulas": [{"formula": "YMg2Ni9", "space_group": "R-3m", "share_of_atoms": 0.632, "formation_energy_eV_per_atom": -0.232, "structure_is_by_analogy": true}, {"formula": "YNi5", "space_group": "P6/mmm", "share_of_atoms": 0.316, "formation_energy_eV_per_atom": -0.292, "structure_is_from": "the Materials Project"}, {"formula": "Ni", "share_of_atoms": 0.053}], "energy_above_that_mixture_meV_per_atom": 50}, "structure": {"cell": {"a": 8.308, "c": 12.173}, "sites": [["Y", "6c", 0, 0, 0.3512], ["Mg", "6c", 0, 0, 0.103], ["Ni", "9d", 0.5, 0, 0.5], ["Ni", "18f", 0.3026, 0, 0], ["Ni", "18h", 0.1655, 0.8345, 0.4899]], "relaxed_in": "r²SCAN", "before_relaxation": {"source": "a calculated one from the Alexandria database", "space_group": "R-3m", "cell": {"a": 8.381, "c": 12.32}, "sites": [["Y", "6c", 0, 0, 0.3511], ["Mg", "6c", 0, 0, 0.1031], ["Ni", "9d", 0.5, 0, 0.5], ["Ni", "18f", 0.3023, 0, 0], ["Ni", "18h", 0.1652, 0.8348, 0.4892]]}}, "notes_on_the_results": {"notes": ["The relaxed crystal is itself among the listed phases, one from Alexandria.", "DFT often gives a metal weak moments that the real one lacks, so this one's may not be real."]}, "run_times": {"relaxation_and_ground_state": ["The learned potential PET-OMat, first guess at the structure, which DFT may not use (19 atoms): 7 s on 4 vCPUs (Intel Xeon).", "r²SCAN single point, 2 runs (19 atoms): 31 s (175 k-points, light settings) and 44 s (50 k-points, spin-polarised) on 4 vCPUs (Intel Xeon).", "r²SCAN single point, 11 runs (spin-polarised): from 9 s (19 atoms, 175 k-points, light settings) to 4.9 min (38 atoms, 200 k-points) on 16 vCPUs, summing to 9.8 min.", "r²SCAN relaxation, 2 runs (spin-polarised): 79 s (19 atoms, 175 k-points, 5 steps) and 6.5 min (38 atoms, 200 k-points, 4 steps) on 16 vCPUs (Intel Xeon).", "r²SCAN single point, with its SCF unconverged, 2 runs (38 atoms, 98 k-points, spin-polarised, light settings): 10 to 20 min each on 16 vCPUs (Intel Xeon).", "r²SCAN single point, 2 runs (38 atoms, 98 k-points, spin-polarised, light settings): 12 to 16 min each on 32 vCPUs (Intel Xeon).", "r²SCAN single point, 2 runs (38 atoms, 98 k-points, spin-polarised, light settings): 67 s to 1.7 min each on 16 vCPUs.", "r²SCAN single point with band energies (19 atoms, 400 k-points, bands at 110 k-points, spin-polarised): 64 s on 16 vCPUs (AMD EPYC).", "Together these used 29 vCPU-hours."]}}